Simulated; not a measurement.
{"formula": "RbCaSbCl6", "space_group": "P312", "property": "effective masses", "method": {"name": "r²SCAN+rVV10 without spin–orbit coupling or phonons, as the bare bands' conductivity masses, averaged over each edge's carriers at 300 K", "program": "The DFT code and BoltzTraP2 26.3.1", "known_error": "We have no test on bands as narrow as its holes', whose masses depend strongly on the functional, and whose real carriers often hop as small polarons, while in our tests the electrons' masses of 12 semiconductors were 8% off HSE06's."}, "notes": ["A carrier's mass is the harmonic mean over directions.", "The distance to the next band is the least at one k-point, among the states within 0.1 eV of the edge.", "Spin–orbit coupling on its heavy atoms can change the masses markedly.", "Coordinates of k are in the reciprocal axes of the conventional cell.", "The remaining notes are on the crystal's structure and ground state.", "The gap of a halide in r²SCAN+rVV10 is typically 25 to 35% too narrow, by our tests.", "With spin–orbit coupling a gap in r²SCAN+rVV10 is usually too narrow, so it needn't be nearer the real one than the gap without."], "structure": {"cell": {"a": 7.045, "c": 6.826}, "sites": [["Rb", "1a", 0, 0, 0], ["Ca", "1d", "1/3", "2/3", 0.5], ["Sb", "1f", "2/3", "1/3", 0.5], ["Cl", "6l", 0.3777, 0.0069, 0.7244]], "relaxed_in": "r²SCAN+rVV10", "starting_structure": "a calculated one from the Alexandria database"}, "values": {"electron_mass_mₑ": 1.3, "electron_masses_by_direction_mₑ": {"in the ab plane": 1.5, "along c": 1.1}, "electron_density_of_states_mass_mₑ": 1.9, "effective_density_of_conduction_states_at_300_K_per_cm3": 6.7e+19, "conduction_bottom_at": "near k = (0.33, 0.33, 0.22)", "distance_to_the_next_conduction_band_eV": 0.27, "hole_mass_mₑ": 13, "hole_masses_by_direction_mₑ": {"in the ab plane": 14, "along c": 12}, "hole_density_of_states_mass_mₑ": 14, "effective_density_of_valence_states_at_300_K_per_cm3": 1.3e+21, "valence_top_at": "near k = (0.33, 0.33, 0.22)", "distance_to_the_next_valence_band_eV": 1.24}, "ground_state": {"method": "r²SCAN+rVV10", "program": "dft", "energy_above_hull_meV_per_atom": 42, "magnetic_order": "none"}, "run_times": {"this_property": ["r²SCAN+rVV10 single point with band energies, 3 runs (9 atoms, 4×4×4 k-mesh): from 5 s (bands at 1 k-point) to 12 s (bands at 47 k-points) on 4 vCPUs (AMD EPYC), summing to 27 s.", "r²SCAN+rVV10 single point with band energies, 3 runs (9 atoms, 4×4×4 k-mesh): from 8 s (bands at 170 k-points) to 28 s (bands at 320 k-points) on 16 vCPUs, summing to 61 s.", "BoltzTraP2, band interpolation and Boltzmann transport (9 atoms, 4 bands, 227 irreducible k-points): 3 s on 4 vCPUs (Intel Xeon).", "Together these used 18 vCPU-minutes."]}}